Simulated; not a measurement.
{"film": "amorphous In–Ga oxide (In:Ga = 1:5)", "atoms_in_a_cell": {"In": 12, "Ga": 60, "O": 108}, "method": "Plane-wave PAW calculations in our DFT code, on periodic amorphous cells of about 72 metal atoms, which a learned potential quenched and r²SCAN relaxed. The other methods are single points there, and the nuclei are at rest. DD-PBE0 has 1/ε∞ of exact exchange, and HISS is a double range-separated hybrid. DD-RSH-CAM has Thomas and Fermi's range here, counting the d shells, which isn't fitted to ε(q) as the published method's is. In the gaps that share is 0.298 and that range 1.29 Å⁻¹, while for ε∞ DD-PBE0's share is 1.11 over r²SCAN's ε∞ of the cell. The structures are from the one k-point (¼, ¼, ¼), and the levels and masses from a 2×2×2 mesh that includes Γ. Permittivities are by perturbation theory, with the field on a shifted 2×2×2 mesh. The middle of the smooth cutoff is at 540 eV, or 510 in the hybrids and 570 in TASK, and the ageing's trials were at 330.", "film's_making": "The film is modelled by 8 cubic, periodic and stoichiometric cells of 180 atoms, with no surface and no hydrogen of their own. A learned potential cooled each from a melt, at 10 K/ps from 1,900 to 700 K, at no pressure. r²SCAN relaxed the cells to zero pressure, though a cube keeps a shear stress of about 1 GPa, and aged them: it put a vacancy (neutral, and +2) or a proton at each O, or a hydride beside each metal atom, relaxed, undid that and relaxed again, and kept any form that was over 0.04 eV lower with no O–O or metal–metal bond. A wider search can still find lower ones. A sputtered or ALD film isn't made so, and its structure may differ.", "definitions": "The gap is from the highest filled level to the lowest empty one. The former is a localised tail state, so it isn't a Tauc gap. An edge's zero is the electrostatic potential within 0.5 Å of the O nuclei, less the free atom's, as a mean. It depends on the PAW datasets, so only changes between films in one method mean anything. Those aren't band offsets, since the zero moves with O's neighbours, as a core level does. The mass is the mean of three at the conduction band's minimum, with no carriers. The ions' part is harmonic and at fixed strain, and one soft mode can raise it greatly, so a film's is its cells' median. A metal atom is bonded to each O within 2.65 Å for In, 2.4 for Ga and 2.5 for Zn. The number of atoms that a state is spread over is the inverse of the sum of their shares' squares. Bragg strength is the mean of the three largest |⟨exp(ik·r)⟩|², and crystal-like atoms are counted by Steinhardt's q₆, each for the more ordered of the cations and the anions. A cell that passed 0.35 or 25% was dropped.", "known_errors": "In one cell of InGaZnO₄, Γ alone gave gaps within 0.05 eV (1.1%) of this mesh's in r²SCAN, TASK, HSE06, PBE0, DD-RSH-CAM and G₀W₀, and finer meshes raised r²SCAN's ε∞ by 0.4%. G₀W₀'s gap there, at Γ, was 21% wider from HSE06 than from r²SCAN. Before any ageing, eight cells of InGaZnO₄ that were three times as large had mean gaps at Γ 11 ± 4% narrower in r²SCAN and 7 ± 2% in HSE06 than eight of this size (with standard errors). So the gap isn't converged in size, probably since a larger cell holds a deeper tail state. In r²SCAN those cells were 1.3 ± 0.8% denser, and their mean bonds 0.1 to 0.2% longer. For ten cells drawn at random across the films, r²SCAN in VASP (at 600 eV, with its own PAW datasets) gave gaps at Γ 1.2 to 2.7% narrower than our DFT code's, and pressures of 0.8 to 1.1 GPa, which our DFT code's stiffnesses turn into 0.8 to 1.2% more volume. With harder datasets, at 750 eV and Γ alone, one of them had −0.6 GPa.", "lab_check": "Against measured films, r²SCAN's densities of InGaZnO₄, In₂O₃ and Ga₂O₃ were 2.3% off and the peaks of six bond lengths 0.9% (root mean squares), within our bars of 5 and 2%. Ten measured gaps, of eight compositions from In:Ga:Zn 1:0:1 to Ga₂O₃, were compared with the nearest of ours. On average HSE06's were 21% too narrow, which misses our bar of 15%, r²SCAN's 56%, TASK's 25% and those of G₀W₀ on r²SCAN 6%, while HISS's were 8% too wide, DD-PBE0's 9% and DD-RSH-CAM's 34%. A measured gap is an extrapolated onset, which leaves out the tail states that set these. HSE06's changes with composition were off by 18% of the measured changes (0.14 eV), within our bar of 50%. With no bar set, for InGaZnO₄ and Ga₂O₃ the root of DD-PBE0's ε∞ was 3 to 5% under the refractive index at 620 to 980 nm, and that ε∞ with the ions' part was 1 and 10% over the static permittivity. The masses and edges weren't checked.", "cell": 6, "structure_in_r²SCAN": {"cube's_side_Å": 13.1346, "positions_Å": ["In 9.926 10.747 12.654", "In 6.253 1.507 5.121", "In 0.754 5.342 3.641", "In 5.542 9.056 1.875", "In 6.420 2.949 1.545", "In 7.086 0.724 12.251", "In 11.155 3.783 4.160", "In 11.433 3.031 8.731", "In 1.108 0.941 11.941", "In 5.557 4.005 7.767", "In 7.546 8.427 7.479", "In 8.129 11.867 6.986", "Ga 1.341 1.971 3.746", "Ga 12.815 12.804 7.841", "Ga 3.200 7.211 2.531", "Ga 9.774 2.488 11.659", "Ga 6.082 11.559 4.137", "Ga 3.427 9.348 11.099", "Ga 8.609 10.122 2.279", "Ga 3.171 2.126 1.190", "Ga 3.876 4.145 3.527", "Ga 10.115 2.169 1.794", "Ga 4.038 0.274 11.895", "Ga 8.233 11.454 10.139", "Ga 5.193 1.533 9.306", "Ga 13.088 5.635 6.899", "Ga 8.267 1.480 9.027", "Ga 7.782 8.411 12.436", "Ga 10.088 5.625 7.149", "Ga 7.963 7.679 4.267", "Ga 11.721 10.327 9.251", "Ga 1.986 12.402 1.982", "Ga 2.082 7.487 5.682", "Ga 10.617 8.306 6.841", "Ga 5.552 3.867 11.439", "Ga 0.205 10.150 6.377", "Ga 10.917 7.139 3.456", "Ga 4.675 6.776 12.545", "Ga 5.198 12.812 1.846", "Ga 5.744 10.851 12.294", "Ga 10.469 7.543 0.686", "Ga 1.946 1.514 8.809", "Ga 11.184 13.064 10.505", "Ga 8.231 12.862 2.250", "Ga 10.921 5.393 10.427", "Ga 4.584 11.970 6.468", "Ga 4.990 8.618 5.192", "Ga 4.364 6.977 7.927", "Ga 5.512 10.165 8.927", "Ga 0.586 6.518 0.413", "Ga 8.351 5.164 12.409", "Ga 3.100 1.961 6.075", "Ga 0.073 3.361 1.137", "Ga 9.855 0.724 4.805", "Ga 10.078 10.499 5.104", "Ga 2.056 6.530 10.480", "Ga 8.711 3.090 6.476", "Ga 2.857 11.994 9.319", "Ga 6.793 6.471 10.134", "Ga 12.548 8.323 11.393", "Ga 13.094 11.349 12.738", "Ga 1.501 8.792 8.716", "Ga 2.168 9.440 0.559", "Ga 12.799 2.328 6.111", "Ga 9.634 8.303 10.027", "Ga 8.693 5.104 2.373", "Ga 1.508 9.800 3.668", "Ga 0.850 3.974 11.067", "Ga 1.511 12.547 5.282", "Ga 6.640 4.647 4.631", "Ga 11.742 10.061 2.351", "Ga 2.366 4.573 8.305", "O 9.841 12.270 5.697", "O 1.110 2.184 10.244", "O 5.567 0.167 3.686", "O 2.399 4.676 10.171", "O 11.658 10.930 0.703", "O 0.714 7.905 10.197", "O 2.270 10.537 2.112", "O 1.829 7.710 1.199", "O 2.958 2.751 4.356", "O 8.510 12.795 8.807", "O 9.356 9.061 0.714", "O 6.340 12.610 6.134", "O 6.633 9.583 0.169", "O 2.937 7.511 8.978", "O 6.112 2.569 12.665", "O 7.142 4.118 6.357", "O 5.087 12.416 13.085", "O 7.770 5.867 3.773", "O 1.043 12.620 0.452", "O 5.877 6.013 8.647", "O 3.285 7.557 11.559", "O 12.990 10.486 3.523", "O 11.607 6.718 6.944", "O 7.838 11.584 3.568", "O 4.392 8.365 3.476", "O 9.749 7.998 4.544", "O 7.217 11.828 11.609", "O 1.845 10.650 5.292", "O 11.468 12.143 8.911", "O 4.984 3.324 9.762", "O 0.159 5.168 1.586", "O 12.338 4.269 10.223", "O 1.174 1.346 5.636", "O 5.107 10.118 10.697", "O 3.260 13.108 5.909", "O 1.103 8.510 6.844", "O 6.287 7.414 11.685", "O 6.665 1.896 8.257", "O 8.684 11.562 1.054", "O 11.004 7.207 10.560", "O 11.878 5.763 4.125", "O 1.322 0.047 3.505", "O 13.057 12.038 6.214", "O 11.611 9.887 11.046", "O 7.345 10.499 8.711", "O 0.783 9.718 12.513", "O 1.534 2.504 1.948", "O 8.757 9.516 11.184", "O 9.987 6.313 2.003", "O 10.168 10.451 3.268", "O 4.562 5.012 12.377", "O 11.820 2.668 2.069", "O 3.484 0.374 1.821", "O 9.604 0.739 2.929", "O 4.961 5.205 4.471", "O 12.504 1.471 7.777", "O 0.170 3.370 4.306", "O 8.251 1.805 10.838", "O 6.677 7.942 5.542", "O 3.082 1.712 12.555", "O 1.247 5.861 5.589", "O 5.486 0.580 10.817", "O 5.085 10.504 5.338", "O 12.129 7.370 12.928", "O 11.227 1.881 5.118", "O 7.177 4.866 11.026", "O 0.969 5.721 8.343", "O 8.337 1.554 5.516", "O 11.654 8.226 2.179", "O 2.706 5.477 2.922", "O 6.878 0.707 1.375", "O 3.637 0.750 8.804", "O 12.311 3.936 6.909", "O 2.214 2.841 7.552", "O 3.836 5.177 7.428", "O 8.683 9.957 6.274", "O 7.456 8.787 2.846", "O 10.147 4.876 8.819", "O 9.122 7.192 6.966", "O 9.769 12.088 11.106", "O 2.506 10.128 9.697", "O 4.586 7.322 1.164", "O 3.812 7.686 6.219", "O 3.717 9.926 12.853", "O 9.917 4.360 11.750", "O 4.385 3.252 1.942", "O 1.035 5.743 11.963", "O 10.978 1.741 10.469", "O 6.684 3.060 3.627", "O 9.394 1.800 0.178", "O 9.800 4.406 5.796", "O 4.861 2.413 6.370", "O 0.135 10.168 8.329", "O 2.644 12.578 11.082", "O 9.480 2.383 7.993", "O 8.933 6.910 12.598", "O 1.805 7.986 3.894", "O 5.370 11.056 2.435", "O 5.525 8.587 8.036", "O 11.535 9.633 5.953", "O 7.705 4.589 0.920", "O 10.398 9.204 8.567", "O 8.104 7.526 9.421", "O 9.474 3.547 2.909", "O 4.346 11.396 8.190", "O 1.372 12.867 8.557", "O 0.353 2.893 12.559", "O 12.660 12.682 11.517"], "greatest_shear_stress_from_being_held_cubic_GPa": 1.5}, "network_in_r²SCAN": {"percent_of_atoms_by_their_number_of_bonds": {"In": {"5": 42, "6": 58}, "Ga": {"4": 68, "5": 32}, "O": {"2": 6, "3": 87, "4": 7}}, "bonds'_quartiles_Å": {"In–O": [2.107, 2.147, 2.214], "Ga–O": [1.838, 1.869, 1.908]}, "percent_of_linked_polyhedra_that_share": {"a corner": 87, "an edge": 13, "a face": 0}, "radius_of_a_cell's_widest_void_to_the_nuclei_Å": 2.7, "Bragg_strength": 0.15, "percent_of_crystal-like_atoms": 3, "mean_Bader_charges_e": {"In": 1.99, "Ga": 1.97, "O": -1.31}}, "edge_states_in_HSE06": {"highest_filled": {"atoms_that_it_is_spread_over": 3, "percent_on": {"In": 0, "Ga": 4, "O": 95}}, "lowest_empty": {"atoms_that_it_is_spread_over": 151, "percent_on": {"In": 14, "Ga": 33, "O": 54}}}, "warnings_on_these_values": ["permittivities: soft_polar_mode"], "values": {"gap, in eV": {"r²SCAN": 1.68, "TASK": 2.76, "HSE06": 2.79, "HISS": 3.78, "DD-PBE0": 3.98, "DD-RSH-CAM": 4.71, "G₀W₀ on r²SCAN": 3.43}, "valence edge against a reference at the O atoms, in eV": {"r²SCAN": -9.85, "TASK": -10.34, "HSE06": -10.64, "HISS": -11.68, "DD-PBE0": -11.4, "DD-RSH-CAM": -12.13}, "conduction edge against a reference at the O atoms, in eV": {"r²SCAN": -8.17, "TASK": -7.58, "HSE06": -7.84, "HISS": -7.9, "DD-PBE0": -7.42, "DD-RSH-CAM": -7.41}, "electron's effective mass, in m₀": {"r²SCAN": 0.28, "TASK": 0.34, "HSE06": 0.299}, "optical permittivity ε∞": {"r²SCAN": 3.58, "DD-PBE0": 3.26}, "ions' part of the static permittivity": {"r²SCAN": 7.8}, "density, in g/cm³": {"r²SCAN": 5.34}, "mean In–O bond, in Å": {"r²SCAN": 2.18}, "mean Ga–O bond, in Å": {"r²SCAN": 1.886}, "mean number of bonds of In": {"r²SCAN": 5.58}, "mean number of bonds of Ga": {"r²SCAN": 4.32}, "mean number of bonds of O": {"r²SCAN": 3.02}}, "ageing_in_r²SCAN": {"trials": 615, "of_which_lowered_the_cell": 1, "lower_forms_taken": 1, "each_cell's_fall_in_energy_eV": [0.12], "like_trials_afterwards_at_random_sites": 24, "falls_of_over_0.04_eV_in_those": []}, "note_on_the_runs": "A run of the ageing, or of its test, holds dozens to hundreds of relaxations, of which only the longest gives the steps and atoms below. A figure in a warning there is one run's.", "run_times": ["anneals by molecular dynamics, and relaxations with a learned potential, and not DFT, 7 runs (180 atoms): 139 to 1,118 s each on one shared H100.", "r²SCAN relaxation of the atoms and the volume, in our DFT code (180 atoms): 47 s on 16 vCPUs (AMD EPYC).", "r²SCAN relaxations that age the cell, in our DFT code, 2 runs (179 atoms): 939 to 1,213 s each on one H200.", "r²SCAN relaxation of the atoms and the volume, in our DFT code (180 atoms): 14 s on one H200.", "permittivities by perturbation theory, in r²SCAN and then DD-PBE0, in our DFT code (180 atoms): 188 s on one H200.", "single points in r²SCAN, TASK, HSE06, HISS, DD-PBE0, DD-RSH-CAM, with the search for lower states, in our DFT code (180 atoms): 194 s on one H200.", "G₀W₀ on r²SCAN, in our DFT code (180 atoms): 48 s on one H200.", "effective masses by perturbation theory, in r²SCAN, TASK and HSE06, in our DFT code (180 atoms): 25 s on one H200.", "r²SCAN relaxations that test the cell's ageing, in our DFT code (179 atoms): 99 s on one H200."]}